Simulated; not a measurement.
{"formula": "Ga2AsP", "space_group": "P-4m2", "property": "vacancy", "of": {"defect": "P vacancy", "charge": 0}, "method": {"name": "r²SCAN supercell, relaxed in a fixed cell", "program": "dft", "known_error": "In 25 pure metals the vacancy's energy was 0.3 eV from the measured one on average and up to 1.1 eV off, and five vacancies other than O's in compounds with a gap were 0.2 to 1.1 eV too low; no alloy or metallic compound was checked, and of magnetic compounds only two oxides, whose O vacancies were 0.3 and 0.9 eV too high."}, "notes": ["It is in a supercell of 64 atoms that repeats every 11.1 Å.", "In the compound the chemical potential of P is at most its element's, and wherever it is lower, the vacancy costs less by as much.", "Only the neutral defect was calculated, though in a crystal with a gap a charged one may cost less.", "The remaining notes are on the crystal's structure and ground state.", "The gap in r²SCAN is typically 20 to 30% too narrow, by our tests."], "structure": {"cell": {"a": 3.929, "c": 5.559}, "sites": [["Ga", "2g", 0, 0.5, 0.2585], ["As", "1a", 0, 0, 0], ["P", "1c", 0.5, 0.5, 0.5]], "relaxed_in": "r²SCAN", "starting_structure": "an ordered model of a disordered alloy, made by putting other elements into a structure from the Materials Project or the Crystallography Open Database and relaxing it with the learned potential PET-OMat"}, "values": {"formation_energy_with_its_atom_put_in_its_element_eV": 3.95, "the_same_with_no_atom_moved_eV": 4.35, "element_as": "black P (space group Cmce; measured enthalpies start from red P or else from white P, which lies higher)", "change_of_net_moment_muB": null}, "ground_state": {"method": "r²SCAN", "program": "dft", "energy_above_hull_meV_per_atom": 8, "magnetic_order": "none"}, "notes_on_the_results": {"notes": ["Relaxing moves the nearest atoms: 4 Ga by between 0.67 Å inwards and 0.43 Å outwards. The distances that shorten by 0.4 Å or more, to under 3.6 Å, are 2 Ga–Ga from 3.86 to 2.96 Å.", "It has no moment in this cell, where both spins share an odd number of electrons equally, though a lone vacancy would have at least one unpaired. The crystal's gap in r²SCAN is 1.55 eV, and the vacancy leaves 1.0 electrons in it, about 0.7 eV above the valence band, and 1.0 empty states in it, about 0.7 eV above the valence band, and 2.0 empty states in it, about 1.2 eV above the valence band.", "A learned potential (PET-OMat) gave DFT its first guess. It also pushed the atoms around this vacancy to look for other minima, and the lowest that it reached in that way led DFT to the form that counts. Such a search can miss a still lower one. Also relaxed: the same site from its first guess, 0.10 eV higher (its largest move is Ga's 0.24 Å and its highest filled level lies about 0.7 eV above the valence band)."]}, "run_times": {"this_property": ["The learned potential PET-OMat, relaxations of a supercell with a vacancy (63 atoms, 1 defect position): 34 s on 16 vCPUs (AMD EPYC).", "r²SCAN relaxation in a fixed cell, 4 runs (4 k-points): from 25 s (64 atoms, 5 steps) to 34 s (63 atoms, spin-polarised, 2 steps) on 16 vCPUs (AMD EPYC), summing to 1.9 min.", "r²SCAN single point, 4 runs (63 atoms): from 33 s (4 k-points, spin-polarised) to 78 s (3×3×3 k-mesh, spin-polarised) on 16 vCPUs (AMD EPYC), summing to 3.5 min.", "r²SCAN single point, 5 runs: from 3 s (4 atoms, 64 k-points) to 88 s (63 atoms, 4 k-points, spin-polarised) on 4 vCPUs, summing to 3.3 min.", "Together these used 1.8 vCPU-hours.", "Its runs, timed or not, include those on the perfect crystal, but not any shared ones behind its element's energy."]}}